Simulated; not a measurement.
{"formula": "Ti3Co2Au", "space_group": "P4/mmm", "property": "optical response and colour of a metal", "method": {"name": "r²SCAN", "program": "dft", "known_error": "In our tests on 21 metals, its reflectance near 633 nm missed the measured one by 4 percentage points in the median, but by 19 to 28 in copper, TiN and AuAl₂, and in an earlier test by 38 in VN."}, "notes": ["The spectrum is that of independent particles, without local fields or spin–orbit coupling. The free electrons' damping isn't calculated, but taken as 0.1 eV. The transitions between bands are smeared by 0.1 eV, and their lifetimes, which would smooth peaks and dips, are left out.", "A reflectance is a flat surface's at normal incidence, and the colour is that of its mirror reflection in daylight. They and ε are means over polarisations. The film is free-standing and has that mean ε, and the sunlight is AM1.5G. The sphere is far smaller than the wavelength, and a value for a range is a mean over photon energy. The dip is the lowest clear local minimum from 390 to 750 nm, and its place is only rough.", "These are the figures of the magnetic order that is given, and can change much with that order. The plasma energy and colour can be far off if the moments are false.", "The lowest plasmon is taken as the first energy at which ε₁ rises through zero with an ε₂ under 2, or under 5 if that zero is sharp. The strongest peak of energy loss can lie far higher. Over 8 eV ε₁ often grazes zero, so the plasmon can be many eV wide, and another zero could have counted. Its energy hasn't been tested against measurement.", "The remaining notes are on the crystal's structure and ground state.", "r²SCAN puts the magnetic metals Cr, Fe and Co too low in energy beside many of their compounds, so one that has been made can seem unstable, most of all where that element is among its competing phases.", "r²SCAN can give a metal moments that are too large, or that the real one lacks, and can choose the wrong order."], "caution": "The crystal's structure or ground state is in some doubt; see the notes after the results.", "values": {"unscreened_plasma_energy_of_free_electrons_eV": 4.15, "least_unscreened_plasma_energy_over_polarisations_eV": 3.37, "polarisation_of_plasmon_and_onset": "across c", "lowest_plasmon_eV": 14.05, "interband_onset_eV": null, "reflectance_percent": {"450 nm": 51, "550 nm": 43, "633 nm": 47, "650 nm": 48}, "permittivity_at_633_nm": {"ε1": 2.6, "ε2": 15}, "dip_in_reflectance": {"wavelength_nm": 540, "reflectance_percent": 43}, "interband_ε2": {"0.5 eV": 70, "0.75 eV": 51, "1 eV": 27, "1.25 eV": 23, "1.5 eV": 20, "2 eV": 15, "3 eV": 22, "5 eV": 10}, "colour_CIELAB": {"L*": 73, "a*": 4, "b*": -6, "C*": 7}, "sunlight_absorbed_by_an_opaque_piece_percent": 44, "daylight_through_a_10_nm_film_percent": 29, "width_of_hyperbolic_range_eV": 0.0, "absorption_of_a_small_sphere_in_water_um2_per_um3": {"400 to 700 nm": 12, "700 to 1350 nm": 6.3}, "mean_interband_ε2_from_800_to_2500_nm": 35}, "structure": {"cell": {"a": 2.949, "c": 10.018}, "sites": [["Ti", "1a", 0, 0, 0], ["Ti", "2g", 0, 0, 0.3036], ["Co", "2h", 0.5, 0.5, 0.1479], ["Au", "1d", 0.5, 0.5, 0.5]], "relaxed_in": "r²SCAN", "starting_structure": "a calculated one from the Alexandria database"}, "ground_state": {"method": "r²SCAN", "program": "dft", "energy_above_hull_meV_per_atom": 57, "magnetic_order": "ferromagnetic", "kind_of_order_is_decided_in_this_method": false}, "notes_on_the_results": {"notes": ["The free electrons' plasma energy is 4.15 eV (4.5 across c and 3.4 along c). The plasmon is given for light polarised across c, where the crystal conducts best. That polarisation's ε₁ first rises through zero at 1.55 eV, but with an ε₂ of 19 that is too damped to count as a plasmon. The lowest zero that is sharp, or has little loss, is the plasmon at 14.05 eV.", "Up to 8 eV, the mean ε₂ of the transitions between bands has a local peak of 23 at 3.0 eV. For light polarised across c, the ε₂ of the transitions between bands is already over 1 at 0.3 eV, the lowest energy that is looked at, so no onset is given. A clear window, in which it stays under 1 just above the plasmon, is looked for only where the plasmon lies under 5 eV.", "Between 0.5 and 5 eV, a small sphere of it in water absorbs with its most prominent peak at 2.00 eV, where its cross-section for each volume is 12 μm² per μm³ and ε is 3.0 + 14i for the polarisation that absorbs most. By 5 eV that cross-section has risen further, to 53. The sphere's plasmon needs ε₁ near −3.5 and a small ε₂.", "From 1.05 eV to 1.21 eV, ε₁ is negative for one polarisation and positive for another, and that is the widest of several such stretches. But to count as hyperbolic it has to be larger in size than ε₂ in both, and no such range is 0.05 eV wide. Within that stretch it comes nearest at 1.12 eV, where ε is −15 + 22i across c and 2.4 + 32i along c.", "The remaining notes are on the crystal's structure and ground state.", "The magnetic order is undecided, since the lowest states are too close to rank with confidence."]}, "run_times": {"this_property": ["r²SCAN single point with independent-particle optics (6 atoms, 1,152 k-points, 101 bands, k·p interpolation between the k-points, spin-polarised): 2.4 min on 4 vCPUs (AMD EPYC)."]}}